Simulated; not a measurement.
{"formula": "Sc2O2S", "space_group": "P-3m1", "property": "lattice thermal conductivity", "of": {"temperature_K": 600}, "method": {"name": "the phonons' Boltzmann equation with three-phonon, four-phonon and isotope scattering, and wave-like tunnelling between branches, on forces from r²SCAN", "program": "The DFT code, phono3py 4.13 and FourPhonon 1.3, with our own scripts for the force constants", "known_error": "In our test of r²SCAN near 300 K on 44 crystals that are bonded in three dimensions, it lay typically 13% above single crystals' measured values and 50% above polycrystals', and one in ten was off by a factor of 2."}, "notes": ["The crystal is taken as perfectly ordered, and any mixing of its elements on one kind of site, as in a solid solution, would usually lower the conductivity, and greatly if their masses differ widely.", "The conductivity is a mean over directions, for the perfect lattice as it is at 0 K, whether or not that survives to this temperature.", "The force constants were fitted to the forces in 114 randomly displaced supercells, with Born charges found by perturbation theory with r²SCAN.", "The strongest bonds set the cubic forces' share, which says little of a loosely held atom.", "The carriers' medians are weighted by the heat that each mode carries, and that of the free path needn't be the product of the other two. These medians follow whichever modes still carry the heat, so more scattering can raise them.", "Branches are counted from the lowest at each wavevector.", "The phonons' mesh has 2,601 wavevectors, and a listed mode's share of the heat is that of all its equivalent wavevectors together. The modes nearest Γ also stand for the longer waves that the mesh misses, so their shares, and those of the lowest frequencies, depend on the mesh.", "Tunnelling between branches is in the conductivity, and is left out of the shares of the heat and of the medians.", "Wavevectors q are in the reciprocal axes of the conventional cell.", "The remaining notes are on the crystal's structure and ground state.", "The gap in r²SCAN is typically 20 to 30% too narrow, by our tests."], "values": {"conductivity_W_per_m_K": 6.8, "conductivity_by_axis_W_per_m_K": {"a": 7.6, "b": 7.6, "c": 5.3}, "isotopically_pure_conductivity_W_per_m_K": 6.9, "conductivity_in_100_nm_grains_W_per_m_K": 5.6, "conductivity_by_axis_within_one_100_nm_grain_W_per_m_K": {"a": 6.3, "b": 6.3, "c": 4.2}, "frequency_below_which_heat_is_carried_in_100_nm_grains_cm-1": {"50%": 150, "90%": 310}, "percent_of_heat_by_the_lowest_three_branches_in_100_nm_grains": 71, "lattice_thermal_diffusivity_mm2_per_s": 2.4, "isochoric_heat_capacity_MJ_per_m3_K": 2.89, "heat_carriers": {"median_free_path_nm": 9.7, "median_speed_km_per_s": 3.9, "median_lifetime_ps": 2.4, "percent_of_heat_capacity_that_carries_half_the_heat": 2.5}, "frequency_below_which_heat_is_carried_cm-1": {"50%": 133, "90%": 284}, "percent_of_heat_by_frequency_cm-1": {"0 to 50": 12, "50 to 100": 24, "100 to 150": 22, "150 to 200": 18, "200 to 250": 10, "250 to 300": 5, "300 to 350": 3, "350 to 400": 2, "over 400": 3}, "percent_of_heat_by_branch": {"1": 25, "2": 26, "3": 25, "4": 5, "5": 4, "6": 2, "7 to 15": 13}, "modes_that_carry_the_most_heat": [{"branch": 3, "at": "q = (1/17, 0, 0)", "equivalent_wavevectors": 6, "frequency_cm-1": 52, "speed_km_per_s": 8.2, "lifetime_ps": 14, "percent_of_heat": 3.6}, {"branch": 1, "at": "q = (1/17, 0, 0)", "equivalent_wavevectors": 6, "frequency_cm-1": 28, "speed_km_per_s": 4.5, "lifetime_ps": 35, "percent_of_heat": 2.9}, {"branch": 2, "at": "q = (0, 1/17, 1/9)", "equivalent_wavevectors": 6, "frequency_cm-1": 45, "speed_km_per_s": 5.0, "lifetime_ps": 24, "percent_of_heat": 2.1}, {"branch": 3, "at": "q = (1/17, 0, 1/9)", "equivalent_wavevectors": 6, "frequency_cm-1": 75, "speed_km_per_s": 8.3, "lifetime_ps": 7.6, "percent_of_heat": 1.8}, {"branch": 3, "at": "q = (0, 0, 1/9)", "equivalent_wavevectors": 2, "frequency_cm-1": 48, "speed_km_per_s": 8.1, "lifetime_ps": 18, "percent_of_heat": 1.6}, {"branch": 1, "at": "q = (0, 1/17, 1/9)", "equivalent_wavevectors": 6, "frequency_cm-1": 40, "speed_km_per_s": 4.7, "lifetime_ps": 21, "percent_of_heat": 1.6}, {"branch": 3, "at": "q = (1/17, 1/17, 1/9)", "equivalent_wavevectors": 12, "frequency_cm-1": 102, "speed_km_per_s": 7.7, "lifetime_ps": 4.5, "percent_of_heat": 1.5}, {"branch": 2, "at": "q = (1/17, 0, 1/9)", "equivalent_wavevectors": 6, "frequency_cm-1": 40, "speed_km_per_s": 4.6, "lifetime_ps": 20, "percent_of_heat": 1.4}], "heat_capacity_weighted_anharmonic_linewidth_percent_of_frequency": 2.8, "cubic_forces_at_classical_thermal_displacements_percent_of_harmonic": 20, "four_phonon_percent_of_heat_carrying_phonons_scattering": 10, "tunnelling_percent_of_conductivity": 5}, "structure": {"cell": {"a": 3.531, "c": 6.257}, "sites": [["Sc", "2d", "1/3", "2/3", 0.2866], ["O", "2d", "1/3", "2/3", 0.6294], ["S", "1a", 0, 0, 0]], "relaxed_in": "r²SCAN", "starting_structure": "a calculated one from the Alexandria database"}, "ground_state": {"method": "r²SCAN", "program": "dft", "energy_above_hull_meV_per_atom": 7, "magnetic_order": "none"}, "notes_on_the_results": {"notes": ["The conductivity would be 14% higher without four-phonon scattering, and 2% lower in the relaxation-time approximation.", "Our own correction for the longest sound waves, which phono3py's mesh samples poorly, gives 7% of the conductivity.", "The grains' walls are taken to scatter every phonon. The conductivity in grains includes 0.35 W/(m K) of tunnelling, which was calculated again with the walls' scattering added to the modes' widths. The values by axis within one grain include tunnelling.", "Tunnelling isn't calculated again for the mean values without four-phonon scattering and with one isotope of each element, but is held at 0.35 W/(m K).", "By the fitted force constants, the lowest optical mode at Γ is 196 cm⁻¹, moving the atoms mostly perpendicular to c, with 94% of its kinetic energy on Sc; and the lowest mode of the waves that double the cell, at A, is 108 cm⁻¹, moving the atoms mostly perpendicular to c, with 77% of its kinetic energy on Sc and 23% on O. A mode can be low because its atoms are heavy, so these shares needn't show which atom is held most loosely.", "A separate calculation of its harmonic spectrum, by frozen waves, found no imaginary mode at its own wavevectors.", "The remaining notes are on the crystal's structure and ground state.", "The crystal lies 7 meV per atom above another structure of this formula, a measured one (COD 1537470) in space group P6_3/mmc."]}, "run_times": {"this_property": ["Drawing of randomly displaced supercells: 1 s on 4 vCPUs (AMD EPYC).", "r²SCAN single point, 118 runs: from 4 s (20 atoms, 2×2×2 k-mesh) to 26 s (30 atoms, 18 k-points) on 4 vCPUs, summing to 18 min.", "r²SCAN DFPT permittivity and Born charges with their ground state (5 atoms, 196 k-points, further k-points of its own for the field's response): 21 s on 4 vCPUs (Intel Xeon).", "phono3py and FourPhonon, phonon Boltzmann transport with three-phonon scattering and randomly sampled four-phonon processes, after a fit of force constants to given forces (5 atoms, 2,601 three-phonon q-points): 3.0 min on 16 vCPUs (Intel Xeon).", "Together these used 2.1 vCPU-hours."]}}